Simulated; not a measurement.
{"material": "amorphous Zr₀.₈Hf₀.₂O₁.₄₅N₀.₃₆ on SiGe", "family": "amorphous insulators on silicon, germanium and other cubic channels", "design": {"channel": "SiGe", "host": "Zr", "guest": "Hf", "share": 0.2, "nitrogen": 0.2}, "what": "one cell of amorphous Zr₀.₈Hf₀.₂O₁.₄₅N₀.₃₆", "formula": "Hf7Zr28N12O52", "method": "Quenched from the melt with the learned potential PET-MAD, which also gave the vibrations, and relaxed with its cell in r²SCAN (our DFT code). The gap with vibrations is from one snapshot, so its difference from the gap at rest is noisy. A gap is at Γ. It passes over one filled level for every 20 anions, and up to as many empty ones that are spread over fewer than ten atoms. The optical permittivity is from r²SCAN in VASP.", "check_against_measurements": {"summary": "This method failed its check, against internal photoemission from one group on 12 channels and photoemission from seven groups on silicon. Between channels, a change in the insulator's conduction edge over the channel's valence edge was 0.68 eV off (root mean square), where 0.5 was allowed and predicting no change gives 0.70. A change of insulator was 0.69 eV off for electrons, against 0.64, and 0.87 for holes, against 0.92. Without silica, both were about twice as far off as predicting no change. Against internal photoemission, the conduction edges of insulators other than silica lay 0.5 eV too low on silicon, on average, and 0.5 eV too high on germanium. Barriers for holes were 0.7 eV too high on average, and Al₂O₃'s and HfO₂'s on silicon 0.9 to 2.3 eV too high. Nine of the alloy channels weren't compared, SiGe among them. The channel's gap, which the barrier for electrons subtracts, is unchecked, as are the density, the permittivity and the bonds.", "properties": {}}, "caveats": ["By our own rule, a cell is partly crystallised if its cations' strongest Bragg peak is over half a perfect crystal's. Glassy ones have 0.15 to 0.4 of it, and some lie between.", "The hybrid's gaps of these glasses can miss those of real films by about 2 eV either way. Silica's is 9.9 eV against a measured 8.9 (Afanas'ev and Stesmans, 2000)."], "quench_ps": 13.8, "partly_crystallised": false, "density_g_cm3": 6.252, "optical_permittivity_zz": 5.159, "gap_ev": {"r2scan": 3.263, "hse06": 4.111, "dielectric_dependent_pbe0": 4.407, "dielectric_dependent_pbe0_with_vibrations": 4.318}, "cations": {"Hf": {"anions_around": 6.286, "median_bond_angstrom": 2.106}, "Zr": {"anions_around": 6.571, "median_bond_angstrom": 2.154}}, "largest_force_left_ev_angstrom": 0.044, "structure_from_learned_potential": {"lattice_angstrom": [[10.832, 0.0, 0.0], [0.0, 10.832, 0.0], [0.0, 0.0, 10.832]], "sites_fractional": [["O", 0.7259, 0.6917, 0.0284], ["Zr", 0.0113, 0.5031, 0.367], ["Zr", 0.55, 0.1779, 0.6352], ["Zr", 0.5401, 0.8937, 0.4054], ["O", 0.4357, 0.9602, 0.9809], ["O", 0.8894, 0.7425, 0.5197], ["O", 0.9954, 0.803, 0.7709], ["Zr", 0.3563, 0.1658, 0.3791], ["Hf", 0.0828, 0.9642, 0.8037], ["Zr", 0.3336, 0.8119, 0.9156], ["O", 0.4251, 0.5684, 0.8179], ["N", 0.3658, 0.687, 0.0555], ["Zr", 0.5887, 0.0196, 0.1218], ["Zr", 0.5106, 0.6548, 0.666], ["O", 0.1408, 0.4112, 0.7835], ["O", 0.8912, 0.1882, 0.434], ["O", 0.7039, 0.3456, 0.1864], ["O", 0.5745, 0.5538, 0.1438], ["Zr", 0.2461, 0.2663, 0.6737], ["N", 0.9467, 0.5673, 0.7722], ["Zr", 0.5599, 0.617, 0.9573], ["Hf", 0.9796, 0.4195, 0.6503], ["O", 0.868, 0.3015, 0.7448], ["O", 0.6121, 0.5315, 0.5714], ["N", 0.9648, 0.9551, 0.4496], ["O", 0.1453, 0.6313, 0.3076], ["O", 0.2364, 0.839, 0.7451], ["Zr", 0.8437, 0.7023, 0.8748], ["O", 0.1348, 0.8382, 0.2052], ["Zr", 0.4673, 0.6922, 0.2272], ["N", 0.1611, 0.4839, 0.0703], ["O", 0.1929, 0.636, 0.8742], ["Zr", 0.1087, 0.6734, 0.709], ["O", 0.2091, 0.054, 0.4492], ["O", 0.7675, 0.8442, 0.7854], ["N", 0.6919, 0.0541, 0.6897], ["O", 0.5086, 0.7765, 0.8302], ["Zr", 0.0131, 0.8009, 0.3574], ["O", 0.6495, 0.7813, 0.5862], ["O", 0.6838, 0.4984, 0.3471], ["N", 0.1926, 0.0805, 0.6925], ["O", 0.629, 0.2786, 0.4846], ["Zr", 0.825, 0.1124, 0.8182], ["O", 0.4479, 0.0216, 0.5224], ["O", 0.1133, 0.5546, 0.5529], ["O", 0.3672, 0.7983, 0.3444], ["Hf", 0.0398, 0.1068, 0.5363], ["O", 0.4816, 0.051, 0.2878], ["O", 0.4562, 0.0732, 0.7773], ["Hf", 0.2841, 0.6593, 0.4524], ["O", 0.3743, 0.5452, 0.5735], ["N", 0.9303, 0.392, 0.2459], ["Zr", 0.5228, 0.3561, 0.1328], ["N", 0.3469, 0.2927, 0.8257], ["O", 0.7146, 0.9673, 0.4267], ["O", 0.2124, 0.1186, 0.0495], ["O", 0.2152, 0.2615, 0.3017], ["N", 0.8738, 0.4633, 0.4984], ["O", 0.4623, 0.3161, 0.3022], ["Zr", 0.2853, 0.938, 0.5815], ["N", 0.8338, 0.4617, 0.0049], ["O", 0.1606, 0.7953, 0.5156], ["O", 0.018, 0.2925, 0.9997], ["O", 0.6092, 0.7173, 0.3646], ["O", 0.9658, 0.0268, 0.9402], ["Zr", 0.0624, 0.9838, 0.1039], ["Zr", 0.1601, 0.292, 0.1328], ["Zr", 0.8584, 0.2646, 0.1003], ["Zr", 0.015, 0.4772, 0.9421], ["N", 0.9448, 0.037, 0.6865], ["Hf", 0.854, 0.041, 0.319], ["Zr", 0.3002, 0.456, 0.9044], ["O", 0.3389, 0.3324, 0.0606], ["Zr", 0.4871, 0.4249, 0.4618], ["O", 0.5669, 0.8538, 0.1952], ["Zr", 0.7763, 0.546, 0.1655], ["O", 0.086, 0.2906, 0.5644], ["Hf", 0.1588, 0.6741, 0.0965], ["O", 0.5164, 0.1826, 0.0554], ["O", 0.7568, 0.2378, 0.9443], ["Zr", 0.7238, 0.3987, 0.8416], ["N", 0.3851, 0.2735, 0.5399], ["O", 0.3974, 0.5528, 0.3386], ["O", 0.5631, 0.4289, 0.9556], ["O", 0.6025, 0.3125, 0.7375], ["O", 0.7393, 0.1122, 0.188], ["O", 0.6918, 0.0068, 0.9556], ["Zr", 0.7771, 0.3374, 0.3885], ["O", 0.8914, 0.6433, 0.302], ["O", 0.6835, 0.5929, 0.8103], ["O", 0.9915, 0.138, 0.1902], ["Zr", 0.5943, 0.9457, 0.8189], ["Zr", 0.7405, 0.6343, 0.4719], ["Hf", 0.3708, 0.152, 0.945], ["O", 0.4046, 0.78, 0.5692], ["O", 0.1656, 0.8801, 0.9716], ["O", 0.9884, 0.6692, 0.0178], ["O", 0.9175, 0.9017, 0.212], ["Zr", 0.8143, 0.9066, 0.5954]]}, "structure_after_r2scan": {"lattice_angstrom": [[10.791, -0.066, 0.116], [-0.066, 10.971, 0.277], [0.116, 0.277, 10.785]], "sites_fractional": [["O", 0.7205, 0.6911, 0.0302], ["Zr", 0.0068, 0.5074, 0.3608], ["Zr", 0.5343, 0.176, 0.65], ["Zr", 0.5384, 0.8903, 0.4085], ["O", 0.4424, 0.961, 0.9949], ["O", 0.8873, 0.7417, 0.517], ["O", 0.9852, 0.8062, 0.7659], ["Zr", 0.3626, 0.165, 0.3811], ["Hf", 0.0658, 0.9663, 0.8053], ["Zr", 0.3341, 0.8318, 0.9193], ["O", 0.4334, 0.5572, 0.8172], ["N", 0.3613, 0.6978, 0.0552], ["Zr", 0.5956, 0.0231, 0.1225], ["Zr", 0.5098, 0.6548, 0.6624], ["O", 0.1436, 0.3946, 0.7833], ["O", 0.8851, 0.1885, 0.4322], ["O", 0.704, 0.3477, 0.1892], ["O", 0.5648, 0.5482, 0.1411], ["Zr", 0.24, 0.2614, 0.6724], ["N", 0.949, 0.5673, 0.7678], ["Zr", 0.557, 0.6142, 0.9542], ["Hf", 0.9882, 0.4267, 0.6474], ["O", 0.8731, 0.3122, 0.7436], ["O", 0.6121, 0.526, 0.5795], ["N", 0.9666, 0.9585, 0.4553], ["O", 0.1499, 0.6308, 0.3049], ["O", 0.2287, 0.8428, 0.7476], ["Zr", 0.8454, 0.6947, 0.8765], ["O", 0.1317, 0.8393, 0.2048], ["Zr", 0.4736, 0.6972, 0.2247], ["N", 0.1714, 0.4848, 0.0704], ["O", 0.1915, 0.6145, 0.8483], ["Zr", 0.105, 0.6842, 0.6993], ["O", 0.2094, 0.055, 0.4502], ["O", 0.7578, 0.8354, 0.7899], ["N", 0.6766, 0.0413, 0.6785], ["O", 0.4982, 0.7721, 0.8282], ["Zr", 0.0104, 0.8072, 0.3624], ["O", 0.6501, 0.7726, 0.5863], ["O", 0.6772, 0.4966, 0.3504], ["N", 0.18, 0.0804, 0.6879], ["O", 0.6248, 0.2841, 0.5017], ["Zr", 0.7993, 0.1343, 0.8031], ["O", 0.4461, 0.023, 0.5222], ["O", 0.1161, 0.5598, 0.5512], ["O", 0.3681, 0.7968, 0.3358], ["Hf", 0.036, 0.1118, 0.5357], ["O", 0.4866, 0.0512, 0.2884], ["O", 0.439, 0.0497, 0.7809], ["Hf", 0.2845, 0.6589, 0.451], ["O", 0.376, 0.5455, 0.5732], ["N", 0.9258, 0.3994, 0.2465], ["Zr", 0.5254, 0.3511, 0.13], ["N", 0.3642, 0.2831, 0.8097], ["O", 0.7139, 0.9615, 0.4278], ["O", 0.215, 0.1203, 0.0505], ["O", 0.2206, 0.2567, 0.3002], ["N", 0.8729, 0.4632, 0.4981], ["O", 0.4649, 0.3202, 0.3042], ["Zr", 0.2822, 0.9392, 0.5833], ["N", 0.8355, 0.4726, 0.9987], ["O", 0.1617, 0.7951, 0.5154], ["O", 0.0227, 0.304, 0.0044], ["O", 0.6048, 0.7132, 0.3698], ["O", 0.966, 0.0322, 0.9455], ["Zr", 0.0636, 0.9889, 0.1027], ["Zr", 0.1644, 0.2902, 0.1328], ["Zr", 0.8626, 0.2676, 0.1059], ["Zr", 0.0263, 0.4854, 0.9411], ["N", 0.9285, 0.0447, 0.6878], ["Hf", 0.8539, 0.0427, 0.3224], ["Zr", 0.3018, 0.4453, 0.8881], ["O", 0.3423, 0.3272, 0.0473], ["Zr", 0.4885, 0.4289, 0.4607], ["O", 0.5768, 0.8581, 0.2017], ["Zr", 0.7735, 0.544, 0.1654], ["O", 0.0848, 0.295, 0.5575], ["Hf", 0.1643, 0.6694, 0.1079], ["O", 0.5196, 0.1829, 0.0551], ["O", 0.7708, 0.2447, 0.9534], ["Zr", 0.7332, 0.4056, 0.8464], ["N", 0.3835, 0.2717, 0.5396], ["O", 0.3961, 0.5565, 0.3383], ["O", 0.5711, 0.4264, 0.9527], ["O", 0.6403, 0.2615, 0.7647], ["O", 0.7437, 0.1152, 0.1879], ["O", 0.6909, 0.0193, 0.9459], ["Zr", 0.7743, 0.3379, 0.3971], ["O", 0.8871, 0.6444, 0.299], ["O", 0.6853, 0.5954, 0.8107], ["O", 0.9959, 0.1417, 0.1923], ["Zr", 0.597, 0.9365, 0.8213], ["Zr", 0.7406, 0.6316, 0.4719], ["Hf", 0.3759, 0.1496, 0.9472], ["O", 0.4036, 0.7816, 0.5626], ["O", 0.1627, 0.8878, 0.9691], ["O", 0.999, 0.6673, 0.0148], ["O", 0.9158, 0.9068, 0.2209], ["Zr", 0.8114, 0.9047, 0.6013]]}, "run_times": ["r²SCAN and HSE06 on the channel's crystal in our DFT code (8 atoms): 40 s on 16 vCPUs (AMD EPYC).", "melt, quench and vibrations of the glass with PET-MAD, 6 runs (99 atoms): 748 to 872 s each on 4 vCPUs (Intel Xeon).", "r²SCAN relaxation of the glass in our DFT code, 6 runs (99 atoms): 153 to 551 s each on 16 vCPUs (AMD EPYC, Intel Xeon).", "levels of the glass in our DFT code, once with HSE06 and twice with dielectric-dependent PBE0, 6 runs (99 atoms): 243 to 441 s each on 16 vCPUs (AMD EPYC).", "melt and quench of the insulator on the channel with PET-MAD, 10 runs (218 atoms): 1,100 to 1,561 s each on 16 vCPUs (AMD EPYC).", "r²SCAN relaxation of the stack in our DFT code, 10 runs (218 atoms): 206 to 440 s each on 16 vCPUs (AMD EPYC, Intel Xeon)."]}